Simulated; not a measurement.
{"material": "amorphous Ge₄₉Se₄₀Te₁₁", "family": "selector and phase-change alloys", "design": {"base": "Ge", "second": "Te", "second_percent": 11, "third": "Se", "third_percent": 40, "fourth": null, "fourth_percent": 0}, "nominal_atomic_percent": {"Ge": 49.0, "Se": 40.0, "Te": 11.0}, "method": "One cell of this glass, which learned potentials quenched from the melt and DFT then relaxed. One cell's values scatter about the glass's. The melts were cooled under a load, which was chosen to bring six trial glasses near their measured densities. So fast a quench leaves more disorder than a real glass has, and the composition may really crystallise or unmix. VASP then calculated the cells in r²SCAN+rVV10 at one k-point, without spin. A cell counts as relaxed if no force is over 0.15 eV/Å. A learned potential proposes how the ions follow a strain or a field, and directions in which it slides are pinned. That can leave one cell's modulus a fifth too high. The moduli are Voigt's averages, an upper bound. Neighbours are counted within 0.4 Å of the sum of their covalent radii but not across four-membered rings, and their means are over the atoms. The mean bond length averages each kind of bond's median. The formation energy is from the elements' crystals and molecules, whose runs had their own cutoff and k-meshes, with no correction. The electrons' responses are plain r²SCAN's. The spectrum is of independent electrons on a finer mesh, with the empty bands raised by HSE06's shift. Tauc's line is fitted where α is 100,000 to 400,000 per cm. The index is at 1550 nm, from that spectrum alone. The index leaves out the defects' absorption, below the Tauc gap or under 0.25 eV in r²SCAN. A nearly gapless cell's index can be a fifth from the others'.", "check_against_measurements": {"summary": "Against measurements on chalcogenide films and glasses, this method's mean error, and its root-mean-square error in a change, were: density 3% low and 4% (32 cases, and 1 with no value); Young's modulus 14% low and 20% (32 cases); index 7% high and 11% (18 cases); dielectric constant κ 4% high and 24% (8 cases, and 2 with no value); Tauc gap 22% low and 29% (27 cases). Over amorphous materials of all sorts, they were 1% high and 2% for 50 bond lengths, and 1% high and 13% for 53 coordination numbers. Between like materials the Tauc gap did no better than predicting no change. There were too few cases to judge dielectric constant κ. No formation energy or thermal conductivity was compared.", "properties": {"density": {"bar": "met", "least_change_taken_as_resolved": "10%"}, "Young's modulus": {"bar": "missed, with an error in a change of 20%, against a bar of 13% and 44% for predicting no change", "least_change_taken_as_resolved": "22%"}, "refractive index": {"bar": "missed, with an error in a change of 11%, against a bar of 3.5% and 22% for predicting no change", "least_change_taken_as_resolved": "13%"}, "mean bond length": {"bar": "missed, with an error in a change of 2.7% among films, against a bar of 2% and 22% for predicting no change", "least_change_taken_as_resolved": "4%"}, "mean coordination number": {"bar": "missed, with an error in a change of 13% (15% among films), against a bar of 10% and 69% for predicting no change", "least_change_taken_as_resolved": "17%"}}, "failed": {"Tauc gap, between like materials": "an error in a change of 29%, against a bar of 9% and 24% for predicting no change"}}, "atoms_in_the_cell": {"Ge": 49, "Se": 40, "Te": 11}, "density_g_per_cm3": 4.902, "youngs_modulus_gpa": 29.25, "mean_coordination": 2.98, "mean_bond_length_angstrom": 2.524, "formation_energy_ev_per_atom": -0.082, "bulk_modulus_gpa": 21.827, "shear_modulus_gpa": 11.456, "failures": [], "structure_from_the_learned_potential": {"cubic_cell_side_angstrom": 13.992, "positions_angstrom": {"Ge": [[3.121, 0.904, 13.336], [6.96, 4.479, 3.821], [4.487, 0.014, 4.908], [7.501, 9.893, 8.634], [3.133, 2.774, 2.433], [10.378, 6.891, 10.619], [6.375, 7.39, 1.611], [13.062, 4.42, 12.735], [1.521, 6.355, 10.809], [3.446, 11.147, 12.785], [11.765, 2.883, 6.315], [2.676, 8.464, 8.04], [11.895, 8.283, 0.025], [4.045, 6.612, 9.251], [3.224, 8.815, 13.678], [4.741, 5.24, 12.856], [10.879, 7.313, 8.105], [9.147, 0.244, 4.386], [4.505, 5.962, 5.83], [12.729, 0.374, 11.681], [7.601, 5.342, 8.06], [0.303, 12.542, 0.367], [7.965, 0.272, 12.449], [5.689, 4.839, 1.164], [13.135, 11.362, 3.127], [0.818, 5.196, 3.912], [8.515, 2.317, 5.781], [1.212, 0.06, 11.837], [10.664, 8.985, 4.61], [0.336, 11.405, 7.399], [13.022, 8.334, 4.971], [7.775, 2.8, 12.506], [0.312, 0.899, 8.324], [5.203, 11.21, 2.994], [11.445, 4.844, 4.724], [5.893, 11.187, 12.045], [1.142, 4.707, 0.195], [13.227, 7.1, 7.154], [6.841, 11.605, 6.73], [9.659, 7.005, 3.295], [3.688, 12.212, 9.224], [8.836, 9.745, 11.967], [9.251, 6.079, 13.126], [10.181, 0.15, 7.89], [1.205, 5.76, 6.34], [5.813, 13.27, 1.554], [11.591, 2.459, 12.491], [7.943, 13.706, 9.991], [10.881, 13.685, 1.342]], "Se": [[0.373, 10.393, 4.978], [11.502, 5.718, 0.153], [13.972, 7.256, 3.035], [1.025, 13.623, 6.496], [12.481, 13.678, 9.373], [13.654, 3.116, 7.734], [11.34, 8.959, 11.593], [0.386, 8.392, 8.842], [4.922, 7.638, 12.441], [13.24, 5.388, 10.581], [0.171, 10.261, 1.308], [8.044, 7.898, 10.44], [11.564, 0.536, 5.752], [10.81, 11.025, 3.322], [3.029, 4.805, 7.668], [8.014, 4.172, 0.554], [1.993, 1.327, 9.896], [6.519, 0.356, 3.689], [2.575, 7.725, 5.692], [3.26, 12.217, 4.032], [10.853, 2.055, 0.692], [9.738, 3.32, 11.22], [3.004, 5.144, 2.809], [9.459, 6.137, 6.588], [8.951, 11.455, 9.988], [2.96, 12.651, 0.603], [9.407, 3.614, 3.86], [6.431, 10.224, 4.785], [1.442, 1.999, 0.904], [7.195, 6.983, 3.981], [5.906, 7.205, 7.511], [5.126, 2.433, 1.236], [6.568, 3.708, 6.277], [13.638, 13.591, 2.595], [5.755, 13.635, 11.46], [5.198, 10.263, 9.858], [9.754, 2.758, 7.817], [2.607, 4.286, 12.204], [9.008, 12.513, 6.124], [2.858, 10.78, 7.322]], "Te": [[11.557, 12.455, 12.962], [9.096, 8.371, 0.944], [13.212, 3.346, 3.214], [5.42, 13.8, 7.327], [2.949, 2.088, 4.897], [3.988, 8.809, 2.278], [8.24, 12.651, 0.499], [6.073, 4.064, 10.933], [0.919, 7.639, 13.146], [1.379, 11.441, 11.164], [10.533, 9.75, 7.159]]}}, "structure_relaxed_by_dft": {"cubic_cell_side_angstrom": 14.012, "positions_angstrom": {"Ge": [[3.205, 0.754, 13.33], [6.905, 4.551, 3.867], [4.469, 0.095, 4.968], [7.495, 9.835, 8.564], [3.182, 2.808, 2.422], [10.374, 6.789, 10.572], [6.46, 7.481, 1.6], [13.124, 4.373, 12.794], [1.618, 6.363, 10.94], [3.473, 11.088, 12.724], [11.753, 2.872, 6.26], [2.607, 8.479, 8.034], [11.996, 8.289, 13.89], [4.015, 6.694, 9.276], [3.319, 8.784, 13.701], [4.833, 5.265, 12.8], [10.907, 7.23, 8.055], [9.245, 0.231, 4.446], [4.45, 5.858, 5.917], [12.749, 0.313, 11.709], [7.64, 5.373, 8.103], [0.277, 12.538, 0.348], [8.011, 0.211, 12.457], [5.789, 4.932, 1.08], [13.082, 11.398, 3.146], [0.79, 5.189, 3.881], [8.503, 2.301, 5.806], [1.224, 0.026, 11.856], [10.702, 8.998, 4.653], [0.326, 11.451, 7.423], [13.067, 8.399, 4.982], [7.864, 2.757, 12.545], [0.322, 0.951, 8.364], [5.175, 11.361, 3.024], [11.35, 4.891, 4.659], [5.944, 11.174, 12.003], [1.165, 4.656, 0.258], [13.244, 7.101, 7.111], [6.767, 11.689, 6.848], [9.781, 7.031, 3.264], [3.583, 12.213, 9.244], [8.857, 9.691, 11.938], [9.378, 6.072, 13.082], [10.158, 0.142, 7.988], [1.172, 5.765, 6.298], [5.692, 13.522, 1.64], [11.659, 2.407, 12.541], [8.018, 13.713, 9.951], [10.883, 13.617, 1.357]], "Se": [[0.387, 10.468, 4.962], [11.585, 5.714, 0.186], [13.951, 7.27, 3.037], [1.123, 13.685, 6.577], [12.519, 13.732, 9.37], [13.647, 3.141, 7.702], [11.354, 8.909, 11.461], [0.31, 8.456, 8.798], [4.972, 7.661, 12.334], [13.376, 5.397, 10.659], [0.073, 10.275, 1.32], [8.047, 7.819, 10.475], [11.567, 0.484, 5.789], [10.751, 11.07, 3.42], [2.865, 4.837, 7.777], [8.072, 4.205, 0.524], [1.964, 1.397, 9.995], [6.548, 0.341, 3.829], [2.576, 7.706, 5.689], [3.178, 12.408, 4.003], [10.838, 1.987, 0.702], [9.827, 3.318, 11.26], [2.965, 5.19, 2.77], [9.486, 6.064, 6.509], [8.931, 11.437, 9.963], [2.974, 12.537, 0.562], [9.35, 3.6, 3.803], [6.251, 10.329, 4.905], [1.522, 1.935, 0.884], [7.313, 7.07, 3.943], [5.884, 7.167, 7.48], [5.227, 2.522, 1.273], [6.574, 3.731, 6.343], [13.561, 13.627, 2.564], [5.785, 13.644, 11.443], [5.172, 10.293, 9.801], [9.761, 2.746, 7.843], [2.668, 4.326, 12.22], [8.941, 12.591, 6.231], [2.827, 10.784, 7.293]], "Te": [[11.491, 12.431, 12.952], [9.242, 8.383, 0.886], [13.195, 3.371, 3.091], [5.29, 13.859, 7.425], [3.077, 2.258, 4.932], [4.098, 8.844, 2.281], [8.061, 12.723, 0.59], [6.106, 3.915, 10.95], [0.993, 7.609, 13.297], [1.28, 11.397, 11.202], [10.566, 9.723, 7.208]]}}, "run_times": ["melt and quench on a learned NEP in LAMMPS, and an anneal on PET-MAD-S 1.6, 6 runs (100 atoms): 1,473 to 1,800 s each on 4 vCPUs (AMD EPYC).", "r²SCAN+rVV10 relaxation in VASP, 6 runs (100 atoms): 490 to 1,274 s each on 16 vCPUs (AMD EPYC, Intel Xeon).", "r²SCAN response to a field in VASP, 4 runs (100 atoms): 2,149 to 3,060 s each on 16 vCPUs (AMD EPYC, Intel Xeon).", "r²SCAN+rVV10 force constants in VASP, 4 runs (100 atoms): 420 to 930 s each on 16 vCPUs (AMD EPYC, Intel Xeon).", "r²SCAN+rVV10 elastic constants in VASP, 6 runs (100 atoms): 598 to 1,309 s each on 16 vCPUs (AMD EPYC, Intel Xeon).", "HSE06 levels in VASP, 4 runs (100 atoms): 163 to 210 s each on 16 vCPUs (AMD EPYC).", "r²SCAN optical spectrum in VASP, 4 runs (100 atoms): 392 to 1,023 s each on 16 vCPUs (AMD EPYC)."]}